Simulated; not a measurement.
{"formula": "RbNa2BeF6", "space_group": "C2/c", "property": "magnetic ground state among collinear orders", "method": {"name": "r²SCAN", "program": "dft", "known_error": "On insulators without a U in our tests, it told rightly whether a magnet has a net moment or is an antiferromagnet in 124 of 135, missed measured ordered moments by 0.4 μB on average, and gave an order to 9 of 22 that really have none. Its competing phases and elements may have used any of our builds. Put on one zero, their energies agreed within 0.13 meV per atom in nine of ten, but about one magnetic run in fifty ended in another state."}, "notes": ["The moments are spins alone, and a site's is that within a sphere whose radius is about 0.4 of its atom's shortest bond.", "A label such as F2 counts that element's sites, in the structure's order.", "This is the lowest state found from 14 collinear starts.", "Where the moments lie on non-metals, the gap in r²SCAN can be far narrower than a hybrid functional's."], "caution": "Some of these results are doubtful; see the notes after them.", "values": {"magnetic_order": "ferromagnetic", "kind_of_order_is_decided_in_this_method": false, "net_moment_μB_per_formula_unit": 1.0, "magnetisation_T": 0.064, "site_moments_μB": {"F2": 0.48}}, "structure": {"cell": {"a": 9.714, "b": 12.709, "c": 6.539, "beta": 115.97}, "sites": [["Rb", "4e", 0, 0.1043, 0.25], ["Na", "8f", 0.1287, 0.3933, 0.0845], ["Be", "4e", 0, 0.8335, 0.25], ["F", "8f", 0.0688, 0.2343, 0.9671], ["F", "8f", 0.0949, 0.4506, 0.3918], ["F", "8f", 0.124, 0.0926, 0.7341]], "relaxed_in": "r²SCAN", "starting_structure": "a calculated one from the Alexandria database"}, "ground_state": {"method": "r²SCAN", "program": "dft", "energy_above_hull_meV_per_atom": 68}, "notes_on_the_results": {"notes": ["The lowest orders that were compared lie within 1 meV per magnetic atom of each other, so in this method the crystal would order only below about 10 K, if at all, unless other pairs of spins couple more strongly.", "The magnetic order is undecided, since the lowest states are too close to rank with confidence. One of them has opposed spins and no net moment, and the values are for another."]}}